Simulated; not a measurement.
{"formula": "GeNb2O6", "space_group": "C2/c", "property": "Seebeck coefficient against doping and temperature", "of": {"carriers": "electrons"}, "method": {"name": "Boltzmann equation at a constant relaxation time, on r²SCAN's bands with spin–orbit coupling", "program": "The DFT code and BoltzTraP2 26.3.1", "known_error": "In our only tests with gaps over 1 eV in r²SCAN, on three oxides and TiCoSb, whose gaps reach 2.2 eV, it fell short of all 14 measured coefficients, typically by a third. Our checks add no k-points between the lines that a note describes, so a value can occasionally be off by several times what they show, above all where many bands cross near an edge, as in a supercell."}, "notes": ["Each mass is that of one parabolic band with as many electrons and the same conductivity or Seebeck coefficient.", "The values without an axis are for grains of all orientations side by side. In so low a symmetry the axes are the conductivity's principal ones, which are found anew at each doping and temperature.", "While one sign of carrier conducts, the coefficient depends on how the relaxation time changes with energy, and not on its length. The second set of values has scattering in proportion to the density of states, which in doped crystals missed measurements by more, nearly always falling short, and sometimes had the wrong sign.", "Doping only moves the Fermi level in the static crystal's bands, which is crude at 10²¹ per cm³. Phonon drag and polarons are left out, and whether the crystal can be so doped or so heated isn't calculated.", "The remaining notes are on the crystal's structure and ground state.", "The gap in r²SCAN is typically 20 to 30% too narrow, by our tests."], "caution": "Some of these results are doubtful; see the notes after them.", "values": {"net_doping_per_cm3": [1e+18, 1e+19, 1e+20, 1e+21], "seebeck_coefficient_microvolt_per_K": {"300 K": [-673, -475, -280, -109], "600 K": [-756, -558, -360, -170], "900 K": [-800, -602, -404, -210]}, "seebeck_coefficient_with_scattering_by_density_of_states_microvolt_per_K": {"300 K": [-613, -414, -220, -52], "600 K": [-706, -507, -310, -127], "900 K": [-763, -565, -367, -179]}, "seebeck_coefficient_by_axis_microvolt_per_K": {"best conducting": {"300 K": [-689, -491, -296, -122], "600 K": [-762, -564, -366, -170], "900 K": [-796, -598, -399, -202]}, "second": {"300 K": [-663, -465, -270, -98], "600 K": [-754, -556, -359, -173], "900 K": [-809, -611, -413, -222]}, "third": {"300 K": [-664, -466, -271, -99], "600 K": [-749, -551, -353, -163], "900 K": [-794, -596, -398, -204]}}, "conductivity_over_relaxation_time_1e18_per_ohm_m_s": {"300 K": [0.014, 0.14, 1.4, 11], "600 K": [0.0094, 0.094, 0.93, 8.0], "900 K": [0.0071, 0.071, 0.71, 6.4]}, "conductivity_over_relaxation_time_by_axis_1e18_per_ohm_m_s": {"best conducting": {"300 K": [0.016, 0.16, 1.6, 14], "600 K": [0.012, 0.12, 1.2, 11], "900 K": [0.0091, 0.091, 0.9, 8.2]}, "second": {"300 K": [0.016, 0.16, 1.6, 11], "600 K": [0.01, 0.1, 0.98, 8.3], "900 K": [0.0077, 0.077, 0.76, 7.0]}, "third": {"300 K": [0.01, 0.1, 0.98, 7.2], "600 K": [0.0063, 0.063, 0.62, 5.2], "900 K": [0.0046, 0.046, 0.46, 4.1]}}, "undoped_seebeck_coefficient_microvolt_per_K": {"900 K": 145}, "undoped_seebeck_coefficient_with_scattering_by_density_of_states_microvolt_per_K": {"900 K": 512}, "undoped_seebeck_coefficient_by_axis_microvolt_per_K": {"best conducting": {"900 K": 581}, "second": {"900 K": 116}, "third": {"900 K": -911}}, "undoped_conductivity_over_relaxation_time_1e18_per_ohm_m_s": {"900 K": 2.6e-05}, "undoped_conductivity_over_relaxation_time_by_axis_1e18_per_ohm_m_s": {"best conducting": {"900 K": 4.2e-05}, "second": {"900 K": 1.8e-05}, "third": {"900 K": 1.7e-05}}, "undoped_carriers_of_each_sign_per_cm3": {"900 K": 1600000000000000.0}, "fermi_level_above_the_conduction_band_bottom_eV": {"300 K": [-0.14, -0.08, -0.02, 0.06], "600 K": [-0.35, -0.23, -0.11, 0.03], "900 K": [-0.57, -0.4, -0.22, -0.02]}, "conductivity_mass_in_electron_masses": {"300 K": [2.0, 2.0, 2.0, 2.6], "600 K": [3.0, 3.0, 3.0, 3.5], "900 K": [3.9, 4.0, 4.0, 4.4]}, "seebeck_mass_in_electron_masses": {"300 K": [4.0, 4.0, 4.0, 4.0], "600 K": [3.8, 3.8, 3.8, 3.7], "900 K": [3.6, 3.6, 3.6, 3.5]}, "highest_power_factor_over_relaxation_time_1e10_W_per_m_K2_s": {"300 K": 15, "600 K": 23, "900 K": 28}, "doping_at_that_power_factor_per_cm3": {"300 K": 4e+20, "600 K": 8e+20, "900 K": 1e+21}, "seebeck_coefficient_at_that_power_factor_microvolt_per_K": {"300 K": -163, "600 K": -185, "900 K": -210}, "gap_of_these_bands_eV": 2.11}, "structure": {"cell": {"a": 16.8, "b": 4.887, "c": 5.552, "beta": 90.51}, "sites": [["Ge", "4e", 0, 0.1832, 0.25], ["Nb", "8f", 0.1682, 0.2432, 0.6785], ["O", "8f", 0.0685, 0.0801, 0.6006], ["O", "8f", 0.142, 0.4567, 0.9356], ["O", "8f", 0.2183, 0.0633, 0.3496]], "relaxed_in": "r²SCAN", "starting_structure": "a calculated one from the Open Quantum Materials Database"}, "ground_state": {"method": "r²SCAN", "program": "dft", "energy_above_hull_meV_per_atom": 23, "magnetic_order": "none"}, "notes_on_the_results": {"notes": ["The bands have a gap of 2.11 eV, against a gap of 2.11 eV without spin–orbit coupling.", "Within 0.3 eV of their bottom, the conduction bands have minima at a point near k = (0.96, 0.27, 0.18) (4 valleys), at the zone-boundary point k = (1, 0, 0) (one valley, 0.09 eV higher), at a point near k = (1, 0.14, 0) (2 valleys, 0.18 eV higher), at a point near k = (0.86, 0, 0.14) (2 valleys, 0.23 eV higher) and further off at other points. Here k is in the reciprocal axes of the conventional cell. Valleys with a barrier of under 15 meV between them count as one. Where two bands cross, the interpolation can make the crossing look like a valley.", "The sums count the calculated bands' states within 1.2 eV of the band edges, with BoltzTraP2's limit on the Fermi function's argument (fd._FD_XMAX) set to 60. For the second set, our script finds the mean squared velocity at each energy in bins of 0.005 meV, on up to eight randomly shifted k-meshes.", "BoltzTraP2 interpolated the bands from 1,375 k-points that symmetry leaves distinct, and misses further points near the edges by about 1 meV. The crystal's lattice planes lie up to 8.4 Å apart, so each k-point near a band edge was put on a line of 16 across the zone, at right angles to those planes. As a check, the sums were repeated with lines of half as many, and with a Fourier series that is smoother from one line to the next, each time with other random shifts. That changes the given tables of Seebeck coefficients and conductivities by 2% or less, with a coefficient's size taken as at least 86 μV/K and at most 500.", "The undoped values hang on the gap, and the coefficient above all on the assumption that electrons and holes have the same relaxation time. At 900 K they hold only for a perfect crystal, since a real one's defects can outnumber so few carriers. At 300 and 600 K so few carriers cross the gap that they aren't given.", "The highest power factor is sought among the dopings of 10¹⁷ to 10²¹ per cm³ that give the coefficient the carriers' own sign, and leave the Fermi level within 0.5 eV of the gap. At 900 K it is still rising at one of those limits.", "The remaining notes are on the crystal's structure and ground state.", "Another structure of this formula, one built by analogy with a form of SnNb₂O₆, in space group Cc, lies 6 meV per atom below the crystal."]}, "run_times": {"this_property": ["r²SCAN+SOC single point with band energies, 3 runs (18 atoms, 36 k-points): from 14 s (bands at 7 k-points) to 1.7 min (bands at 195 k-points) on 16 vCPUs (Intel Xeon), summing to 2.9 min.", "r²SCAN+SOC single point with band energies, 5 runs (18 atoms, 36 k-points): from 69 s (bands at 233 k-points) to 3.5 min (bands at 232 k-points) on 16 vCPUs (Intel Xeon), summing to 11 min.", "BoltzTraP2, band interpolation and Boltzmann transport, 3 runs (18 atoms, 9 bands): from 25 s (691 irreducible k-points) to 37 s (1,375 irreducible k-points) on 4 vCPUs (AMD EPYC), summing to 94 s.", "BoltzTraP2, band interpolation and search for valleys (18 atoms, 9 bands, 219 irreducible k-points): 4 s on 4 vCPUs (AMD EPYC).", "Together these used 3.9 vCPU-hours."]}}